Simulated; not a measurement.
{"formula": "ThMoB4", "space_group": "Cmmm", "property": "surface energy and work function", "of": {"face": "(1 1 0)", "termination": "2 B, with Th at 0.42 Å beneath it as cut"}, "method": {"name": "r²SCAN on a slab", "program": "dft", "known_error": "In our r²SCAN tests, work functions were 0.2 eV too low on average and up to 0.7 (37 faces of 16 crystals), and five elements' mean surface energies within 21% of measurement; compounds' are untested."}, "notes": ["The surface stress is rough: in our test on one face of a metal, it went from 0.8 to 1.9 N/m with the mesh and the thickness.", "The cut breaks 34.6 Th–B (2.85 to 2.86 Å), 8.7 B–B (1.87 to 1.95 Å), 8.7 Th–Mo (3.12 Å) and 8.7 Th–Th (3.81 to 3.88 Å) bonds per nm², for the two new faces together.", "The slab is bare and stoichiometric. A learned potential (PET-OMat) chose its cut and starting positions, from which r²SCAN relaxed it. A reconstruction may have been missed, and no other thickness was tried.", "The values leave out spin–orbit coupling."], "caution": "Some of these results are doubtful; see the notes after them.", "values": {"surface_energy_J_per_m2": 2.26, "work_function_eV": 3.79, "tensile_surface_stress_averaged_over_directions_N_per_m": 2.5, "outer_atoms_move_out_from_slab_middle_A": {"B": -0.15}}, "structure": {"cell": {"a": 7.496, "b": 9.621, "c": 3.79}, "sites": [["Th", "4i", 0, 0.1981, 0], ["Mo", "4g", 0.3291, 0, 0], ["B", "4h", 0.1299, 0, 0.5], ["B", "4j", 0, 0.4103, 0.5], ["B", "8q", 0.2206, 0.3442, 0.5]], "relaxed_in": "r²SCAN", "starting_structure": "a measured one from the Crystallography Open Database", "slab": {"atoms": 24, "thickness_A": 11.8, "surface_cell": {"a": 3.79, "b": 6.1, "gamma": 90.0}}}, "ground_state": {"method": "r²SCAN", "program": "dft", "energy_above_hull_meV_per_atom": 0, "magnetic_order": "ferromagnetic", "kind_of_order_is_decided_in_this_method": false}, "notes_on_the_results": {"notes": ["The slab loses the crystal's weak moments, of up to 0.21 μB, so its energy is counted from the crystal without them. A run can lose moments even where they would lower its energy, so a slab with moments may be lower.", "The remaining notes are on the crystal's structure and ground state.", "The magnetic order is undecided, since the lowest states are too close to rank with confidence. DFT often gives a metal weak moments that the real one lacks, so this one's may not be real."]}, "run_times": {"this_property": ["The learned potential PET-OMat, first guess at the structure, which DFT may not use (12 atoms): 10 s on 4 vCPUs (AMD EPYC).", "The learned potential PET-OMat, screening and relaxations of candidate slabs, 4 runs (at most 96 atoms): from 27 s (1 face) to 2.5 min (12 faces) on 16 vCPUs, summing to 4.2 min.", "r²SCAN relaxation in a fixed cell, 4 runs (spin-polarised, cell with vacuum): from 54 s (36 atoms, 50 k-points, 5 steps) to 87 s (24 atoms, 60 k-points, 7 steps) on 16 vCPUs (AMD EPYC), summing to 4.6 min.", "r²SCAN single point, 7 runs: from 13 s (12 atoms, 1,485 k-points) to 72 s (36 atoms, 120 k-points, spin-polarised, cell with vacuum) on 16 vCPUs (AMD EPYC), summing to 4.7 min.", "Together these used 3.6 vCPU-hours.", "These runs were for 3 cuts of its faces together."]}}